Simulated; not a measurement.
{"formula": "Ni3P", "space_group": "Pnma", "property": "Bader charges", "method": {"name": "r²SCAN, with Bader's analysis of the density", "program": "our DFT code", "known_error": "In our tests on over 100 crystals, our DFT code's and VASP's mean charges of an element differed by 0.01 e in the median, and by about 0.3 e at most, in perchlorates, where our DFT code's match a calculation with all the electrons."}, "notes": ["Sites are numbered by element in the order of the structure's list, and are given only where an element's atoms differ by 0.05 e or more.", "A Bader charge is not an oxidation state: in a salt it's usually smaller, and in an alloy it also counts how the atoms share the space.", "Our own script averages the atoms' charges, and gives any maximum of the density on a bond between two like atoms of a non-metal or metalloid to those atoms.", "Electrons between the atoms, as in an electride, count as an atom's unless the density has a maximum there."], "caution": "The crystal's structure or ground state is in some doubt; see the notes after the results.", "structure": {"cell": {"a": 6.137, "b": 6.606, "c": 4.28}, "sites": [["Ni", "4c", 0.0284, 0.25, 0.0947], ["Ni", "8d", 0.1737, 0.0598, 0.6172], ["P", "4c", 0.3789, 0.25, 0.9282]], "relaxed_in": "r²SCAN", "starting_structure": "a calculated one from the Alexandria database"}, "values": {"mean_charges_e": {"Ni": 0.14, "P": -0.43}, "charges_of_unlike_sites_e": {"Ni1": 0.21, "Ni2": 0.11}, "mean_basin_volumes_Å3": {"Ni": 10.5, "P": 12.0}}, "ground_state": {"method": "r²SCAN", "program": "our DFT code", "energy_above_hull_meV_per_atom": 20, "magnetic_order": "none"}, "notes_on_the_results": {"notes": ["The remaining notes are on the crystal's structure and ground state.", "The crystal lies 20 meV per atom above another structure of this formula, a measured one (COD 9011823) in space group I-4."]}, "run_times": {"this_property": ["Our DFT code, r²SCAN single point with Bader charges (16 atoms, 480 k-points): 31 s on 16 vCPUs (AMD EPYC)."]}}